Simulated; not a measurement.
{"formula": "KDySiS4", "space_group": "P2_1", "property": "relaxed structure and formation energy", "method": {"name": "r²SCAN", "program": "our DFT code", "known_error": "On compounds of trivalent lanthanides with 4f in the core in our tests, it missed measured volumes by 1.5% and five formation enthalpies by 0.1 eV per atom on average. Its competing phases and elements may have used any of our builds. Put on one zero, their energies agreed within 0.13 meV per atom in nine of ten, but about one magnetic run in fifty ended in another state."}, "notes": ["A learned potential took the relaxation's first steps, and DFT finished it. No distortion of lower symmetry was looked for, except any that an order of spins or orbitals brings, so the crystal may be unstable against one.", "The hull is built from a list of measured and predicted phases of these elements, in the same method. Most of those were relaxed by a learned potential and then loosely by DFT, which in a few left the potential's cell as it was.", "A label such as S1 counts that element's sites, in the structure's order.", "Dy is calculated as trivalent, with its 4f electrons held in the core, so their moment and levels are left out. Its PAW file is pslibrary's, regenerated with an added f projector that was set by agreement with VASP.", "Holding 4f in the core leaves false steps in formation energy from one lanthanide to the next. The energy above the hull mostly cancels these steps. A frozen 4f shell overstates the lanthanides' contraction. In our r²SCAN tests against measured cells, insulators' volumes were typically 2% too large with Pr or Nd and 1 to 2% too small with Dy to Tm, against 0.5% too large with Y, La or Lu.", "The gap in r²SCAN is usually too narrow, but the 4f levels that are left out, above all Pr's and Tb's, can really lie inside a wide gap, and make the real one narrower still."], "structure": {"cell": {"a": 6.395, "b": 6.61, "c": 8.591, "beta": 107.43}, "sites": [["K", "2a", 0.2316, 0, 0.4351], ["Dy", "2a", 0.2708, 0.0213, 0.9501], ["Si", "2a", 0.2781, 0.4843, 0.1747], ["S", "2a", 0.079, 0.4297, 0.9322], ["S", "2a", 0.0808, 0.4852, 0.3305], ["S", "2a", 0.4755, 0.7492, 0.2013], ["S", "2a", 0.4807, 0.7524, 0.7789]], "relaxed_in": "r²SCAN", "before_relaxation": {"source": "a guess, made by putting other elements into another crystal's structure, and relaxing or resizing it with learned potentials", "space_group": "P2_1", "cell": {"a": 6.407, "b": 6.622, "c": 8.634, "beta": 107.61}, "sites": [["K", "2a", 0.2326, 0, 0.4363], ["Dy", "2a", 0.2708, 0.0177, 0.9507], ["Si", "2a", 0.2775, 0.4796, 0.1721], ["S", "2a", 0.0763, 0.42, 0.9319], ["S", "2a", 0.0813, 0.4806, 0.3278], ["S", "2a", 0.4744, 0.7446, 0.1982], ["S", "2a", 0.4793, 0.7495, 0.7801]]}}, "values": {"formation_energy_eV_per_atom": -1.65, "energy_above_hull_meV_per_atom": 0, "band_gap_eV": 3.25, "gap_is_direct": false, "least_direct_gap_eV": 3.28, "density_g_per_cm3": 3.43, "volume_Å3_per_atom": 24.75, "magnetic_order_without_4f_moments": "none", "dimensions_of_bonding": 3, "is_polar": true, "nearest_neighbours_Å": {"Si–S": 2.1, "Dy–S": 2.77, "K–S": 3.22}, "neighbours": {"K": "8 S at 3.22 to 3.58 Å [1 more S at 4.25 Å]", "Dy": "7 S at 2.77 to 2.95 Å", "Si": "4 S (1 at 2.10, 1 at 2.12 and 2 at 2.13 Å) [SiS₄ tetrahedron, angles 102 to 115°]", "S1": "1 Si at 2.12 Å, 2 Dy at 2.78 and 2.95 Å and 1 K at 3.22 Å", "S2": "1 Si at 2.10 Å, 1 Dy at 2.77 Å and 3 K (1 at 3.24, 1 at 3.39 and 1 at 3.58 Å)", "S3 and S4": "1 Si at 2.13 Å, 2 Dy at 2.80 to 2.88 Å and 2 K at 3.33 to 3.53 Å"}, "shortest_distances_of_other_pairs_Å": {"Dy–Si": 3.36, "K–Si": 3.85}, "lowest_mixture_of_other_formulas": [{"formula": "K2Si2S5", "space_group": "C2/c", "share_of_atoms": 0.643, "formation_energy_eV_per_atom": -1.166, "structure_is_from": "OQMD"}, {"formula": "Dy2S3", "space_group": "Ia-3", "share_of_atoms": 0.357, "formation_energy_eV_per_atom": -2.412, "structure_is_by_analogy": true}], "energy_above_that_mixture_meV_per_atom": -39}, "notes_on_the_results": {"notes": ["Through its 7 S, Dy shares edges with 2 Dy and 3 Si, and corners with 2 Dy and 1 Si. Through its 4 S, Si shares edges with 3 Dy, and a corner with 1 Dy. That count leaves out K.", "The formation energy is relative to bcc K, hcp Dy (taken without spin, though weak 5d moments would lower that metal by about 20 meV per atom in r²SCAN with 4f frozen), diamond Si and orthorhombic S₈.", "Another structure of this formula, one built by analogy with a form of KLaSiS₄, in space group P2_1/m, lies 9 meV per atom above the crystal.", "The relaxed crystal is itself among the listed phases, one built by analogy with a form of KYSiS₄.", "No moments survive from a start with parallel spins.", "The band gap is indirect, from a point near k = (0.43, 0, −0.5) to a point near k = (0.44, 0, −0.14). At their nearest, the two edges' k-points lie 0.26 Å⁻¹ apart. The least direct gap lies at the zone-boundary point k = (0.5, 0, −0.5). Here k is in the reciprocal axes of the conventional cell."]}, "run_times": {"relaxation_and_ground_state": ["The learned potential PET-OMat, first guess at the structure, which DFT may not use (14 atoms): 10 s on 4 vCPUs (Intel Xeon).", "Our DFT code, r²SCAN single point (14 atoms, 30 k-points, spin-polarised): 90 s on 4 vCPUs (Intel Xeon).", "Our DFT code, r²SCAN single point (14 atoms, 120 k-points): 22 s on 16 vCPUs (Intel Xeon).", "Our DFT code, r²SCAN relaxation (14 atoms, 30 k-points, 7 steps): 20 s on 16 vCPUs (Intel Xeon).", "Our DFT code, r²SCAN single point with band energies (14 atoms, 30 k-points, bands at 76 k-points): 24 s on 16 vCPUs (Intel Xeon).", "Our DFT code, r²SCAN single point with band energies, 2 runs (14 atoms, 30 k-points): 40 s (bands at 20 k-points) and 46 s (bands at 26 k-points) on 4 vCPUs (Intel Xeon).", "Together these used 30 vCPU-minutes."]}}